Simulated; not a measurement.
{"formula": "Hf2NbTe2", "space_group": "I4/mmm", "property": "Bader charges", "method": {"name": "r²SCAN+rVV10, with Bader's analysis of the density", "program": "our DFT code", "known_error": "In our tests on over 100 crystals, our DFT code's and VASP's mean charges of an element differed by 0.01 e in the median, and by about 0.3 e at most, in perchlorates, where our DFT code's match a calculation with all the electrons."}, "notes": ["A Bader charge is not an oxidation state: in a salt it's usually smaller, and in an alloy it also counts how the atoms share the space.", "Our own script averages the atoms' charges, and gives any maximum of the density on a bond between two like atoms of a non-metal or metalloid to those atoms.", "Electrons between the atoms, as in an electride, count as an atom's unless the density has a maximum there.", "The values leave out spin–orbit coupling."], "structure": {"cell": {"a": 3.646, "c": 18.064}, "sites": [["Hf", "4e", 0, 0, 0.4122], ["Nb", "2a", 0, 0, 0], ["Te", "4e", 0, 0, 0.1648]], "relaxed_in": "r²SCAN+rVV10", "starting_structure": "a calculated one from the Open Quantum Materials Database"}, "values": {"mean_charges_e": {"Hf": 1.04, "Nb": -0.08, "Te": -1.0}, "mean_basin_volumes_Å3": {"Hf": 16.9, "Nb": 20.2, "Te": 33.0}}, "ground_state": {"method": "r²SCAN+rVV10", "program": "our DFT code", "energy_above_hull_meV_per_atom": 0, "magnetic_order": "none"}, "run_times": {"this_property": ["Our DFT code, r²SCAN+rVV10 single point with Bader charges (5 atoms, 800 k-points): 25 s on 4 vCPUs (AMD EPYC)."]}}